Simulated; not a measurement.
{"formula": "Hf6RuBi2", "space_group": "P-62m", "property": "optical response and colour of a metal", "method": {"name": "r²SCAN", "program": "dft", "known_error": "In our tests on 21 metals, its reflectance near 633 nm missed the measured one by 4 percentage points in the median, but by 19 to 28 in copper, TiN and AuAl₂, and in an earlier test by 38 in VN."}, "notes": ["The spectrum is that of independent particles, without local fields or spin–orbit coupling. The free electrons' damping isn't calculated, but taken as 0.1 eV. The transitions between bands are smeared by 0.1 eV, and their lifetimes, which would smooth peaks and dips, are left out.", "A reflectance is a flat surface's at normal incidence, and the colour is that of its mirror reflection in daylight. They and ε are means over polarisations. The film is free-standing and has that mean ε, and the sunlight is AM1.5G. The sphere is far smaller than the wavelength, and a value for a range is a mean over photon energy.", "The lowest plasmon is taken as the first energy at which ε₁ rises through zero with an ε₂ under 2, or under 5 if that zero is sharp. The strongest peak of energy loss can lie far higher. Over 8 eV ε₁ often grazes zero, so the plasmon can be many eV wide, and another zero could have counted. Its energy hasn't been tested against measurement."], "structure": {"cell": {"a": 7.907, "c": 3.627}, "sites": [["Hf", "3f", 0.3906, 0, 0], ["Hf", "3g", 0.7564, 0, 0.5], ["Ru", "1a", 0, 0, 0], ["Bi", "2d", "1/3", "2/3", 0.5]], "relaxed_in": "r²SCAN", "starting_structure": "a calculated one from the Alexandria database"}, "values": {"unscreened_plasma_energy_of_free_electrons_eV": 3.25, "least_unscreened_plasma_energy_over_polarisations_eV": 1.81, "polarisation_of_plasmon_and_onset": "along c", "lowest_plasmon_eV": 18.01, "interband_onset_eV": null, "reflectance_percent": {"450 nm": 49, "550 nm": 52, "633 nm": 54, "650 nm": 54}, "permittivity_at_633_nm": {"ε1": 2.7, "ε2": 22}, "interband_ε2": {"0.5 eV": 61, "0.75 eV": 36, "1 eV": 31, "1.25 eV": 26, "1.5 eV": 26, "2 eV": 21, "3 eV": 14, "5 eV": 12}, "colour_CIELAB": {"L*": 77, "a*": 0, "b*": 2, "C*": 2}, "sunlight_absorbed_by_an_opaque_piece_percent": 45, "daylight_through_a_10_nm_film_percent": 22, "width_of_hyperbolic_range_eV": 0.0, "absorption_of_a_small_sphere_in_water_um2_per_um3": {"400 to 700 nm": 13, "700 to 1350 nm": 4.8}, "mean_interband_ε2_from_800_to_2500_nm": 33}, "ground_state": {"method": "r²SCAN", "program": "dft", "energy_above_hull_meV_per_atom": 22, "magnetic_order": "none"}, "notes_on_the_results": {"notes": ["The free electrons' plasma energy is 3.25 eV (1.8 across c and 5.0 along c). The plasmon is given for light polarised along c, where the crystal conducts best. That polarisation's ε₁ first rises through zero at 1.26 eV, but with an ε₂ of 24 that is too damped to count as a plasmon. The lowest zero that is sharp, or has little loss, is the plasmon at 18.01 eV.", "For light polarised along c, the ε₂ of the transitions between bands is already over 1 at 0.3 eV, the lowest energy that is looked at, so no onset is given. A clear window, in which it stays under 1 just above the plasmon, is looked for only where the plasmon lies under 5 eV.", "At 633 nm, by axis, ε is 4.5 + 22i across c and −0.80 + 23i along c. Depending on the polarisation, it reflects 52% across c and 56% along c, a contrast of 4 points.", "The absorption of a small sphere of it in water has no strong, clear peak between 0.5 and 5 eV, but rises to 45 μm² per μm³ by 5 eV. The sphere's plasmon needs ε₁ near −3.5 and a small ε₂.", "From 2.15 eV to 3.12 eV, ε₁ is negative for one polarisation and positive for another, and that is the widest of several such stretches. But to count as hyperbolic it has to be larger in size than ε₂ in both, and no such range is 0.05 eV wide. Within that stretch it comes nearest at 2.88 eV, where ε is 2.8 + 18i across c and −2.4 + 15i along c."]}, "run_times": {"this_property": ["r²SCAN single point with independent-particle optics (9 atoms, 432 k-points, 195 bands, k·p interpolation between the k-points): 1.7 min on 4 vCPUs (AMD EPYC)."]}}